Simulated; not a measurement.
{"subject": "Segregation of P to the coincidence interface of Cu(111) with bcc Ta(110)", "series": ["Guests at the coincidence interface of Cu(111) with bcc Ta(110), in which the guest changes", "P at the interfaces of Cu (fcc), in which the other material or the faces that meet changes"], "method": "Plane-wave PAW r²SCAN, at a cutoff of 450 eV, with no spin–orbit coupling, zero-point energy or entropy. The periodic cell has 138 sites and one guest for every 0.78 nm² of the interface, 8.8 Å from its images. Its size is fixed, and its second interface, whose atoms are held, is 14.7 Å away across the Cu. The learned potential PET-MAD proposed forms at the interface from 104 starts. r²SCAN relaxed 9 of those forms, mostly the likeliest to be lowest. The perfect crystal, in a cell of 108 sites, was searched likewise. The starts had the guest both on sites and in holes, and an atom that it replaces goes to the perfect crystal. A guest beside a vacancy wasn't tried, and a large one may lie lower there. Nor was it tried on the sites of the Ta or inside that, where it may lie lower. Relaxations ran to 0.015 eV/Å, looser than the program's default, on 5 k-points with a Gaussian smearing of 0.25 eV. Each energy is a single point on 31 k-points, at a smearing of 0.15 eV, with a search for lower electronic states, extrapolated to no smearing. In those the program solves a few k-points and interpolates to the rest, which isn't its default, and the search's trials take a coarser mesh. The other cells' meshes are about as dense. The other methods are such single points on r²SCAN's lowest structures, scaled to their own volume of Cu: PBEsol (360 eV, lengths × 0.9964) and RPBE (360 eV, lengths × 1.0269). Neighbours are an element's atoms up to 1.25 times as far as its nearest. A segregation energy is a form's energy less that of the guest's lowest form in the perfect crystal, so a negative one means that the interface binds it. Whether the guest would dissolve or precipitate isn't tested.", "known_errors": "In our tests on 6 cases at interfaces, twice the area moved the lowest segregation energy by 0.04 eV on average (8% of the mean size, and at most 0.11 eV), and the change in the work of separation by 0.07 eV on average (8% of the mean size, and at most 0.18 eV). Harder searches on other potentials found a form over 0.05 eV lower, in the bulk or at the interface, in none of 20 random cases, and on the faces in 4 of 20. None of those tests had a compound wire or SiO2. ", "lab_check": "Too few measurements could be compared to pass or fail our segregation energies at interfaces. Against the only one, a loosely measured enthalpy at Al's interface with Al₂O₃, r²SCAN bound the guest too weakly, by 57% of the measured size.", "clean_interface": {"method": "r²SCAN", "surface_cells_of_wire_and_partner": [14, 10], "angle_between_their_shortest_lattice_vectors_deg": 10.2, "wire_strain_percent": 0, "partner_principal_strains_percent": [3.1, -2.7], "wire_thickness_A": 14.7, "partner_thickness_A": 9.2, "wire_atoms_in_a_full_layer": 14, "wire_atoms_added_at_the_interface": 0, "wires_outer_layers": [{"atoms": 14, "spacing_from_the_partners_first_layer_A": 2.31}], "pairs_across_the_interface": {"Cu-Ta": {"shortest_A": 2.53, "within_3.62_A": {"pairs_per_nm2": 58.1, "mean_A": 2.99}}}, "work_of_separation_J_m2": 3.49, "work_of_parting_one_layer_within_the_wire_J_m2": 3.08, "found_by": "learned potentials' searches over translations and the number of the wire's atoms, with the lowest forms relaxed in r²SCAN. The orientation and termination were chosen, and the interface was kept sharp."}, "in_the_perfect_crystal": [{"form": "in place of Cu", "r²SCAN": {"site_without_the_guest": {"neighbours": "12 Cu at a mean 2.53 Å", "Voronoi_volume_A3": 11.4}, "guest_to_neighbours_A": {"Cu": [2.53, 2.53, 2.53, 2.53, 2.53, 2.53, 2.53, 2.53, 2.53, 2.53, 2.53, 2.53]}, "guest_Voronoi_volume_A3": 11.4, "largest_move_of_the_host_A": 0.03, "guest_Bader_charge_e": -0.57}}], "at_the_interface": [{"form": "in place of Cu, 1.0 Å from the plane", "such_places_per_nm2": 1.29, "r²SCAN": {"site_without_the_guest": {"neighbours": "9 Cu at a mean 2.58 Å and 3 Ta at a mean 2.84 Å", "Voronoi_volume_A3": 12.9}, "guest_off_that_site_A": 0.5, "guest_to_neighbours_A": {"Cu": [2.28, 2.35, 2.4, 2.64, 2.74], "Ta": [2.49, 2.67, 2.7, 3.1]}, "guest_Voronoi_volume_A3": 13.1, "largest_move_of_the_host_A": 0.14, "guest_Bader_charge_e": -0.95, "segregation_energy_eV": -0.8}}, {"form": "in place of Cu, 1.0 Å from the plane", "such_places_per_nm2": 1.29, "r²SCAN": {"site_without_the_guest": {"neighbours": "9 Cu at a mean 2.58 Å and 3 Ta at a mean 2.84 Å", "Voronoi_volume_A3": 13.0}, "guest_off_that_site_A": 0.55, "guest_to_neighbours_A": {"Cu": [2.27, 2.35, 2.4, 2.63], "Ta": [2.48, 2.65, 2.74, 3.0]}, "guest_Voronoi_volume_A3": 13.2, "largest_move_of_the_host_A": 0.15, "guest_Bader_charge_e": -0.96, "segregation_energy_eV": -0.79}}, {"form": "in place of Cu, 1.0 Å from the plane", "such_places_per_nm2": 1.29, "r²SCAN": {"site_without_the_guest": {"neighbours": "9 Cu at a mean 2.60 Å and 4 Ta at a mean 2.97 Å", "Voronoi_volume_A3": 13.2}, "guest_off_that_site_A": 0.42, "guest_to_neighbours_A": {"Cu": [2.31, 2.31, 2.61, 2.66, 2.72, 2.81], "Ta": [2.46, 2.64, 2.84, 2.96]}, "guest_Voronoi_volume_A3": 13.3, "largest_move_of_the_host_A": 0.17, "guest_Bader_charge_e": -0.96, "segregation_energy_eV": -0.78}}, {"form": "in place of Cu, 1.0 Å from the plane (the roomiest site)", "such_places_per_nm2": 1.29, "r²SCAN": {"site_without_the_guest": {"neighbours": "9 Cu at a mean 2.60 Å and 4 Ta at a mean 2.98 Å", "Voronoi_volume_A3": 13.2}, "guest_off_that_site_A": 0.45, "guest_to_neighbours_A": {"Cu": [2.28, 2.3, 2.55, 2.61], "Ta": [2.45, 2.67, 2.86, 2.92]}, "guest_Voronoi_volume_A3": 13.4, "largest_move_of_the_host_A": 0.18, "guest_Bader_charge_e": -0.95, "segregation_energy_eV": -0.78}}, {"form": "in place of Cu, 1.4 Å from the plane", "such_places_per_nm2": 1.29, "r²SCAN": {"site_without_the_guest": {"neighbours": "9 Cu at a mean 2.48 Å and 1 Ta at a mean 2.53 Å", "Voronoi_volume_A3": 11.8}, "guest_to_neighbours_A": {"Cu": [2.29, 2.31, 2.33, 2.39, 2.43, 2.5, 2.52, 2.59, 2.6], "Ta": [2.46]}, "guest_Voronoi_volume_A3": 11.0, "largest_move_of_the_host_A": 0.25, "guest_Bader_charge_e": -0.71, "segregation_energy_eV": -0.76}}, {"form": "in place of Cu, 1.1 Å from the plane", "such_places_per_nm2": 1.29, "r²SCAN": {"site_without_the_guest": {"neighbours": "9 Cu at a mean 2.55 Å and 3 Ta at a mean 2.89 Å", "Voronoi_volume_A3": 12.6}, "guest_off_that_site_A": 0.38, "guest_to_neighbours_A": {"Cu": [2.31, 2.36, 2.36, 2.57, 2.63, 2.75], "Ta": [2.58, 2.61, 2.86]}, "guest_Voronoi_volume_A3": 12.7, "largest_move_of_the_host_A": 0.22, "guest_Bader_charge_e": -0.87, "segregation_energy_eV": -0.74}}, {"form": "in place of Cu, 3.4 Å from the plane (the tightest site)", "such_places_per_nm2": 1.29, "r²SCAN": {"site_without_the_guest": {"neighbours": "12 Cu at a mean 2.52 Å", "Voronoi_volume_A3": 11.2}, "guest_to_neighbours_A": {"Cu": [2.39, 2.42, 2.42, 2.44, 2.44, 2.52, 2.54, 2.56, 2.56, 2.58, 2.6, 2.71]}, "guest_Voronoi_volume_A3": 11.2, "largest_move_of_the_host_A": 0.09, "guest_Bader_charge_e": -0.57, "segregation_energy_eV": -0.09}}], "lowest_form": {"segregation_energy_eV": {"r²SCAN": -0.8, "PBEsol": -0.66}, "agreement": "The methods agree on the sign. In r²SCAN and PBEsol the interface binds the guest. They span 0.14 eV, or 18% of the largest."}, "structure": {"about": "The lowest form at the interface, relaxed in r²SCAN, in Å, from the guest outwards. The interface is normal to z.", "cell": [[7.585, 4.379, 0.0], [-2.528, 8.758, 0.0], [0.913, 1.747, 23.986]], "atoms": "P 0.00 0.00 0.00; Cu 1.06 1.97 -0.42; Cu 2.26 -0.50 -0.42; Cu -1.69 1.66 -0.43; Ta -1.63 -0.20 1.87; Cu 0.95 0.31 -2.44; Ta 1.71 0.73 1.92; Ta 0.66 -1.90 1.81; Cu -1.29 -2.39 -0.35; Cu -1.56 0.25 -2.51; Cu 1.14 -2.76 -0.60; Ta -0.57 2.45 1.81; Cu -3.06 -0.47 -0.34; Cu -0.24 -1.90 -2.57; Cu -0.28 2.50 -2.58; Cu 3.48 1.69 -0.35; Cu 2.28 -1.86 -2.63; Cu -0.32 3.90 -0.53; Ta 0.03 0.26 4.18; Cu -2.80 -1.91 -2.45; Cu 2.27 2.52 -2.53; Ta -2.63 -2.83 1.88; Cu 3.51 0.30 -2.50; Cu 3.60 -2.46 -0.56; Ta 3.94 -1.06 1.82; Ta -3.86 1.55 1.77; Cu -4.09 1.87 -0.73; Cu -2.75 2.47 -2.72; Ta 2.73 3.31 1.83; Cu 2.13 4.16 -0.54; Cu -0.28 1.03 -4.59; Cu -4.05 0.30 -2.61; Cu 0.98 -1.13 -4.61; Ta -0.33 -4.53 1.74; Ta -0.97 -2.38 4.14; Cu -0.20 -4.84 -0.77; Ta 2.31 -1.49 4.12; Cu -1.56 -1.17 -4.58; Cu 1.04 -4.06 -2.73; Cu -1.52 -4.02 -2.63; Ta -2.23 2.02 4.10; Ta 1.05 2.89 4.12; Cu 2.23 1.03 -4.56; Ta -3.24 -0.61 4.16; Cu -2.60 -4.63 -0.44; Ta 0.42 5.08 1.77; Ta 3.34 1.13 4.17; Cu 0.99 4.73 -2.63; Cu -2.78 1.02 -4.69; Cu 1.01 3.24 -4.64; Cu -0.26 -3.33 -4.70; Cu -1.50 3.23 -4.73; Ta 1.30 -4.12 4.06; Cu 3.52 -1.13 -4.68; Cu 2.29 -3.32 -4.72; Cu -4.07 -1.16 -4.62; Cu -2.83 -3.34 -4.61; Ta -1.61 -0.17 6.48; Cu -0.29 -0.42 -6.67; Ta 1.68 0.69 6.49; Ta -1.97 -5.01 4.08; Ta 0.67 -1.94 6.44; Ta -0.59 2.45 6.43; Cu 0.98 1.77 -6.68; Cu 2.24 -0.42 -6.68; Cu -1.51 1.77 -6.75; Ta 2.06 5.51 4.07; Cu 1.00 -2.60 -6.72; Cu -2.80 -0.43 -6.71; Cu -2.79 -6.19 -2.68; Cu -1.56 -2.61 -6.68; Cu -1.51 -5.51 -4.71; Ta -2.62 -2.80 6.46; Cu 2.29 5.43 -4.68; Ta 3.96 -1.06 6.42; Ta -3.89 1.57 6.40; Cu 3.50 1.76 -6.67; Ta 2.69 3.32 6.46; Cu -0.24 3.97 -6.77; Ta -0.35 -4.56 6.40; Cu 3.55 -2.60 -6.75; Cu -4.03 1.78 -6.75; Cu 2.27 3.97 -6.72; Ta 0.42 5.07 6.40; Cu -0.24 -4.79 -6.76; Cu -2.79 -4.80 -6.72; Ta 0.02 0.24 8.77; Cu 0.97 0.32 -8.71; Cu -0.29 -1.89 -8.72; Cu -1.53 0.32 -8.79; Ta -0.96 -2.38 8.73; Ta 2.33 -1.52 8.73; Cu -0.25 2.52 -8.83; Ta -2.26 2.05 8.72; Ta 1.02 2.87 8.72; Cu 2.27 -1.88 -8.76; Cu 2.25 2.53 -8.75; Cu -2.81 -1.88 -8.75; Ta -3.26 -0.58 8.78; Cu 3.51 0.30 -8.73; Ta 3.35 1.11 8.79; Cu -2.77 2.51 -8.84; Cu -4.05 0.33 -8.81; Cu 1.02 -4.06 -8.81; Cu -1.52 -4.08 -8.76; Ta -1.23 4.64 8.70; Cu 1.02 4.71 -8.85; Ta -1.98 -5.00 8.69; Ta 2.03 5.51 8.68; Cu 0.96 -1.15 -10.72; Cu -0.24 1.07 -10.86; Cu -1.52 -1.17 -10.80; Cu 2.24 1.07 -10.72; Cu -0.69 -0.93 11.09; Cu -2.77 -6.25 -8.82; Cu 0.69 1.38 11.08; Cu -2.78 1.04 -10.90; Cu 1.79 -0.75 11.14; Cu -1.78 1.22 11.11; Cu -0.28 -3.35 -10.81; Cu 0.63 -2.95 11.00; Cu 3.52 -1.18 -10.82; Cu 1.02 3.28 -10.94; Cu -1.53 3.23 -10.92; Cu -0.57 3.43 10.99; Cu -4.06 -1.12 -10.81; Cu -2.04 -3.16 10.99; Cu -2.79 -3.39 -10.76; Cu 2.24 -3.35 -10.90; Cu -3.11 -0.93 11.29; Cu 2.07 3.61 10.98; Cu 4.26 -0.94 10.91; Cu 3.10 1.38 11.30; Cu -3.03 3.62 10.92; Cu -5.31 1.08 -10.98; Cu 0.57 5.62 10.92; Cu -1.53 -5.52 -10.91; Cu 3.38 5.80 10.90"}, "notes_on_the_results": {"doubts": ["In RPBE, at the interface, there's no value. Another form or spin state lies over 0.05 eV below r²SCAN's lowest there, in that method."]}, "run_times": ["relaxations with the learned potential PET-MAD, which propose the guest's sites, 2 runs (108 to 138 atoms): 177 to 321 s each on 16 vCPUs (AMD EPYC).", "r²SCAN relaxation, 16 runs (108 to 139 atoms): 95 to 3,602 s each on 8 vCPUs (AMD EPYC, Intel Xeon).", "r²SCAN single point, with a search for lower electronic states, in the DFT code, 8 runs (108 to 138 atoms): 354 to 2,979 s each on 16 vCPUs (AMD EPYC, Intel Xeon, Intel Xeon Platinum 8488C).", "r²SCAN single point, with a search for lower electronic states, in the DFT code, 2 runs (108 to 138 atoms): 32 to 59 s each on one H200.", "PBEsol stresses of the perfect crystal, for its lattice, in the DFT code (1 atoms): 4 s on 16 vCPUs (AMD EPYC).", "PBEsol single point, with a search for lower electronic states, in the DFT code, 2 runs (108 atoms): 319 to 472 s each on 8 vCPUs (AMD EPYC).", "RPBE stresses of the perfect crystal, for its lattice, in the DFT code (1 atoms): 5 s on 16 vCPUs (AMD EPYC).", "RPBE single point, with a search for lower electronic states, in the DFT code, 2 runs (108 atoms): 466 to 474 s each on 8 vCPUs (AMD EPYC).", "PBEsol single point, with a search for lower electronic states, in the DFT code (138 atoms): 779 s on 16 vCPUs (Intel Xeon).", "PBEsol single point, with a search for lower electronic states, in the DFT code (138 atoms): 29 s on one H100.", "RPBE single point, with a search for lower electronic states, in the DFT code (138 atoms): 880 s on 16 vCPUs (AMD EPYC).", "RPBE single point, with a search for lower electronic states, in the DFT code (138 atoms): 28 s on one H100."]}